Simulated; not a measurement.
{"formula": "KYGeS3", "space_group": "P2_1/m", "property": "relaxed structure and formation energy", "method": {"name": "r²SCAN+rVV10", "program": "dft"}, "notes": ["A learned potential took the relaxation's first steps, and DFT finished it. No distortion of lower symmetry was looked for, except any that an order of spins or orbitals brings, so the crystal may be unstable against one.", "The hull is built from a list of measured and predicted phases of these elements, in the same method. Most of those were relaxed by a learned potential and then loosely by DFT, which in a few left the potential's cell as it was.", "In our tests the cohesive energies of 22 transition metals missed by 0.4 eV per atom on average, and a compound carries its elements' errors in proportion.", "A label such as S1 counts that element's sites, in the structure's order.", "The formation energy is relative to bcc K, hcp Y (ferromagnetic in r²SCAN+rVV10, unlike the real metal; the moments lower that metal by about 40 meV per Y atom), diamond Ge and orthorhombic S₈.", "Our list of phases has no other structure of this formula, so none was compared.", "The gap in r²SCAN+rVV10 is typically 20 to 30% too narrow, by our tests."], "structure": {"cell": {"a": 8.109, "b": 3.867, "c": 10.561, "beta": 107.65}, "sites": [["K", "2e", 0.2385, 0.25, 0.2801], ["Y", "2e", 0.6418, 0.25, 0.154], ["Ge", "2e", 0.1331, 0.25, 0.5598], ["S", "2e", 0.1037, 0.25, 0.771], ["S", "2e", 0.6024, 0.25, 0.8913], ["S", "2e", 0.6655, 0.25, 0.4205]], "relaxed_in": "r²SCAN+rVV10", "before_relaxation": {"source": "a calculated one from the Open Quantum Materials Database", "space_group": "P2_1/m", "cell": {"a": 8.211, "b": 3.904, "c": 10.72, "beta": 108.04}, "sites": [["K", "2e", 0.2275, 0.25, 0.2691], ["Y", "2e", 0.6382, 0.25, 0.154], ["Ge", "2e", 0.1361, 0.25, 0.5617], ["S", "2e", 0.1089, 0.25, 0.7735], ["S", "2e", 0.6045, 0.25, 0.8939], ["S", "2e", 0.6639, 0.25, 0.4178]]}}, "values": {"formation_energy_eV_per_atom": -1.532, "energy_above_hull_meV_per_atom": 62, "cohesive_energy_eV_per_atom": 4.62, "band_gap_eV": 1.35, "gap_is_direct": false, "least_direct_gap_eV": 1.45, "density_g_per_cm3": 3.12, "volume_Å3_per_atom": 26.3, "magnetic_order": "none", "dimensions_of_bonding": 3, "is_polar": false, "nearest_neighbours_Å": {"Ge–S": 2.31, "Y–S": 2.69, "K–S": 3.18}, "neighbours": {"K": "7 S at 3.18 to 3.59 Å and 1 Ge at 3.32 Å", "Y": "6 S (1 at 2.69, 2 at 2.70 and 3 at 2.76 Å) [YS₆ octahedron, angles 84 to 98°]", "Ge": "3 S (1 at 2.31 and 2 at 2.50 Å) [GeS₃ trigonal pyramid]", "S1": "1 Ge at 2.31 Å, 2 Y at 2.76 Å and 2 K at 3.29 Å", "S2": "3 Y (1 at 2.69 and 2 at 2.70 Å) and 2 K at 3.18 Å", "S3": "2 Ge at 2.50 Å (101° apart), 1 Y at 2.76 Å and 3 K (1 at 3.33 and 2 at 3.59 Å)"}, "shortest_distances_of_other_pairs_Å": {"Ge–Ge": 2.89, "Y–Ge": 3.59, "K–K": 3.87, "Y–Y": 3.87, "K–Y": 3.89}, "lowest_mixture_of_other_formulas": [{"formula": "KYGeS4", "space_group": "P2_1", "share_of_atoms": 0.583, "formation_energy_eV_per_atom": -1.472, "structure_is_from": "the Materials Project"}, {"formula": "KYS2", "space_group": "R-3m", "share_of_atoms": 0.333, "formation_energy_eV_per_atom": -2.206, "structure_is_from": "the Materials Project"}, {"formula": "Ge", "share_of_atoms": 0.083}], "energy_above_that_mixture_meV_per_atom": 62}, "notes_on_the_results": {"notes": ["Through its 6 S, Y shares edges with 4 Y and 2 Ge. Through its 3 S, Ge shares edges with 2 Y, and corners with 2 Ge (Ge–S–Ge 101°). That count leaves out K.", "No moments survive from a start with parallel spins.", "The band gap is indirect, from a point near k = (0.5, 0.11, −0.5) to Γ. The least direct gap lies at Γ. Here k is in the reciprocal axes of the conventional cell."], "on_the_method": {"known_error": "On compounds with a large volume per atom in our tests, it missed measured formation enthalpies by 0.06 eV per atom and volumes by 1.7% on average. Its competing phases and elements may have used any of our builds. Put on one zero, their energies agreed within 0.13 meV per atom in nine of ten, but about one magnetic run in fifty ended in another state."}}, "run_times": {"relaxation_and_ground_state": ["The learned potential PET-MAD, first guess at the structure, which DFT may not use (12 atoms): 11 s on 4 vCPUs (AMD EPYC).", "r²SCAN+rVV10 single point (12 atoms, 30 k-points, spin-polarised): 8 s on 4 vCPUs (AMD EPYC).", "r²SCAN+rVV10 single point (12 atoms, 120 k-points): 4 s on 16 vCPUs (AMD EPYC).", "r²SCAN+rVV10 relaxation (12 atoms, 30 k-points, 7 steps): 9 s on 16 vCPUs (Intel Xeon).", "r²SCAN+rVV10 single point with band energies, 2 runs (12 atoms, 30 k-points): 5 s (bands at 69 k-points) and 6 s (bands at 34 k-points) on 16 vCPUs.", "r²SCAN+rVV10 single point with band energies (12 atoms, 30 k-points, bands at 15 k-points): 13 s on 4 vCPUs (Intel Xeon).", "Together these used 8.5 vCPU-minutes."]}}